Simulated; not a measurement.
{"formula": "Mg2Pd8Sb", "space_group": "Immm", "property": "electric field gradients and quadrupole couplings", "method": {"name": "r²SCAN", "program": "our DFT code", "known_error": "In our tests on 74 crystals, 83 quadrupole couplings of various elements lay typically 10% from the measured ones, and within 25% four times in five, though small ones can be far off."}, "notes": ["The gradients are for atoms at rest. Vzz is the tensor's principal value of largest size. A coupling is the size of eQVzz/h, for the isotope's tabulated quadrupole moment Q (Stone, IAEA, INDC(NDS)-0833, 2021). A site's number counts its element's sites in the structure's order.", "Spin–orbit coupling is left out, which can move the gradients at and beside Sb. In our tests it moved some heavy elements' by next to nothing, and Bi's in Bi₂Se₃ by over half."], "caution": "Some of these results are doubtful; see the notes after them.", "values": {"sites": {"Mg": {"Vzz_1e21_V_per_m2": -0.4, "asymmetry": 0.09, "isotope": "25Mg", "quadrupole_coupling_size_MHz": 1.94, "highest_NQR_line_MHz": 0.579}, "Pd1": {"Vzz_1e21_V_per_m2": -3.48, "asymmetry": 0.97, "isotope": "105Pd", "quadrupole_coupling_size_MHz": 55.5, "highest_NQR_line_MHz": 14.7}, "Pd2": {"Vzz_1e21_V_per_m2": 1.81, "asymmetry": 0.69, "isotope": "105Pd", "quadrupole_coupling_size_MHz": 28.9, "highest_NQR_line_MHz": 8.06}, "Pd3": {"Vzz_1e21_V_per_m2": 2.47, "asymmetry": 0.76, "isotope": "105Pd", "quadrupole_coupling_size_MHz": 39.5, "highest_NQR_line_MHz": 10.9}, "Sb": {"Vzz_1e21_V_per_m2": 12.1, "asymmetry": 0.5, "Vzz_axis": "along a", "isotope": "121Sb", "quadrupole_coupling_size_MHz": 159, "highest_NQR_line_MHz": 45.6}}}, "structure": {"cell": {"a": 4.488, "b": 5.846, "c": 13.639}, "sites": [["Mg", "4i", 0, 0, 0.1877], ["Pd", "4g", 0, 0.236, 0], ["Pd", "4j", 0.5, 0, 0.3229], ["Pd", "8l", 0, 0.2662, 0.3522], ["Sb", "2c", 0.5, 0.5, 0]], "relaxed_in": "r²SCAN", "starting_structure": "a calculated one from the Alexandria database"}, "ground_state": {"method": "r²SCAN", "program": "our DFT code", "energy_above_hull_meV_per_atom": 55, "magnetic_order": "none"}, "notes_on_the_results": {"notes": ["By Löwdin's projections, Sb's p orbital along the axis of Vzz holds 1.06 electrons, and the two across it 1.10 each on average. These counts move charge from anions to cations, so they compare only between sites with like neighbours, and to about 0.03 electron. In our tests an imbalance of under 0.2 electron followed the gradient poorly.", "The gradient at Pd1, Pd2 and Pd3 is what is left of large parts that cancel. In our repeats of gradients over 0.3 × 10²¹ V/m² that passed our other checks, our DFT code's and VASP's sizes differed by over a quarter at 3 of 36 sites of Pd and 12 of 55 of Pt.", "At Mg, Pd1, Pd2 and Pd3, a coarser mesh of k-points may change the gradient by up to a quarter, or by 0.04 × 10²¹ V/m² where it is small.", "Where the asymmetry is near 1, Vzz's sign and axis say little.", "The remaining notes are on the crystal's structure and ground state.", "Another structure of this formula, one from Alexandria in space group C2/m, lies 30 meV per atom below the crystal."]}, "run_times": {"this_property": ["Our DFT code, r²SCAN single point with electric field gradients (11 atoms, 1,125 k-points): 26 s on 16 vCPUs (Intel Xeon).", "Our DFT code, r²SCAN single point with electric field gradients (11 atoms, 480 k-points): 42 s on 4 vCPUs (Intel Xeon).", "Our DFT code, r²SCAN single point (11 atoms, 480 k-points): 52 s on 4 vCPUs (Intel Xeon).", "Together these used 13 vCPU-minutes."]}}